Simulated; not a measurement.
{"material": "amorphous Al₇₆Ti₂₄ oxide", "family": "amorphous high-κ oxides", "design": {"base": "Al", "second": "Ti", "second_percent": 24, "third": null, "third_percent": 0, "fourth": null, "fourth_percent": 0, "nitrogen": 0}, "nominal_atomic_percent": {"Al": 29.01, "O": 61.83, "Ti": 9.16}, "method": "One cell of this glass, which learned potentials quenched from the melt and DFT then relaxed. One cell's values scatter about the glass's. Springs kept the hot anions from pairing. So fast a quench leaves more disorder than a real glass has, and the composition may really crystallise or unmix. VASP then calculated the cells in r²SCAN+rVV10 at one k-point, without spin. A cell counts as relaxed if no force is over 0.15 eV/Å. A learned potential proposes how the ions follow a strain or a field, and directions in which it slides are pinned. That can leave one cell's modulus a fifth too high. The moduli are Voigt's averages, an upper bound. Neighbours are counted within 1.32 times the cation's usual distance to its three nearest anions, and their means are over the cations. The mean bond length averages each kind of bond's median. The formation energy is from the elements' crystals and molecules, whose runs had their own cutoff and k-meshes, with no correction. The electrons' responses are plain r²SCAN's. The spectrum is of independent electrons on a finer mesh, with the empty bands raised by HSE06's shift. Tauc's line is fitted where α is 30,000 to 200,000 per cm, and no gap is given where it ends well below the cells' lowest transitions. The index is at 633 nm, from ε∞ in a finite field, with that spectrum's dispersion.", "check_against_measurements": {"summary": "Against measurements on dense films and bulk glasses of oxides and oxynitrides, this method's mean error, and its root-mean-square error in a change, were: density 1% low and 5% (45 cases); Young's modulus 18% low and 21% (29 cases); index 1% high and 3% (34 cases); dielectric constant κ 3% low and 37% (76 cases); Tauc gap 13% low and 23% (31 cases, and 1 with no value). Over amorphous materials of all sorts, they were 1% high and 2% for 50 bond lengths, and 1% high and 13% for 53 coordination numbers. No formation energy or thermal conductivity was compared.", "properties": {"density": {"bar": "met", "least_change_taken_as_resolved": "12%"}, "Young's modulus": {"bar": "missed, with an error in a change of 21% (23% among films), against a bar of 11% and 64% for predicting no change", "least_change_taken_as_resolved": "26%"}, "refractive index": {"bar": "missed, with an error in a change of 4.1% among films, against a bar of 3.5% and 19% for predicting no change", "least_change_taken_as_resolved": "7%"}, "dielectric constant κ": {"bar": "missed, with an error in a change of 37% (45% among films), against a bar of 15% and 90% for predicting no change", "least_change_taken_as_resolved": "57%"}, "Tauc gap": {"bar": "missed, with an error in a change of 23%, against a bar of 9% and 39% for predicting no change", "least_change_taken_as_resolved": "26%"}, "mean bond length": {"bar": "missed, with an error in a change of 2.7% among films, against a bar of 2% and 22% for predicting no change", "least_change_taken_as_resolved": "4%"}, "mean coordination number": {"bar": "missed, with an error in a change of 13% (15% among films), against a bar of 10% and 69% for predicting no change", "least_change_taken_as_resolved": "17%"}}}, "atoms_in_the_cell": {"Al": 28, "O": 60, "Ti": 9}, "density_g_per_cm3": 3.469, "youngs_modulus_gpa": 166.054, "mean_coordination": 5.054, "mean_bond_length_angstrom": 1.857, "formation_energy_ev_per_atom": -3.246, "static_dielectric_constant": 12.415, "refractive_index": 1.888, "tauc_gap_ev": 4.46, "bulk_modulus_gpa": 139.016, "shear_modulus_gpa": 63.822, "electronic_dielectric_constant": 3.451, "hse06_gap_between_levels_at_gamma_ev": 4.411, "failures": [], "structure_from_the_learned_potential": {"cubic_cell_side_angstrom": 10.122, "positions_angstrom": {"Al": [[2.442, 5.446, 2.885], [9.749, 1.843, 0.986], [0.341, 7.7, 4.15], [2.401, 9.027, 3.716], [3.593, 6.644, 0.295], [4.54, 7.924, 6.857], [8.159, 9.846, 4.991], [6.196, 5.383, 6.158], [1.825, 4.159, 10.036], [5.975, 7.009, 1.522], [7.152, 7.569, 4.103], [5.515, 4.792, 3.602], [2.731, 1.024, 10.0], [9.076, 2.248, 5.143], [7.808, 0.973, 7.881], [0.384, 4.592, 5.236], [9.0, 6.364, 6.6], [4.396, 1.214, 7.054], [0.373, 9.359, 1.156], [5.022, 10.006, 4.722], [7.398, 3.347, 0.186], [9.441, 3.324, 8.034], [6.11, 2.269, 4.156], [6.581, 6.48, 8.947], [4.725, 4.161, 8.935], [4.95, 9.518, 2.001], [3.18, 6.171, 5.293], [5.368, 9.744, 8.925]], "O": [[1.038, 0.677, 0.355], [5.019, 1.555, 5.355], [10.019, 6.283, 5.061], [9.493, 4.679, 6.898], [1.167, 4.408, 3.49], [4.402, 7.838, 1.323], [3.026, 4.996, 8.786], [3.089, 2.771, 0.109], [3.168, 2.885, 2.719], [8.793, 8.368, 4.092], [8.256, 9.591, 6.803], [5.664, 3.108, 0.011], [0.276, 7.34, 7.409], [6.654, 8.557, 2.358], [9.009, 3.834, 4.289], [3.853, 5.177, 3.877], [6.061, 0.889, 7.869], [1.382, 8.761, 5.216], [2.592, 5.45, 1.172], [4.296, 9.542, 6.313], [4.174, 3.041, 7.594], [2.914, 7.215, 6.792], [7.891, 4.932, 9.694], [9.695, 8.185, 0.077], [5.743, 3.347, 2.684], [7.297, 7.294, 0.346], [0.469, 3.477, 0.861], [3.767, 0.361, 8.737], [0.574, 9.936, 7.689], [2.585, 1.47, 6.686], [5.49, 8.007, 8.36], [7.478, 6.473, 5.617], [1.084, 3.161, 8.403], [8.173, 6.97, 8.149], [8.624, 2.227, 6.891], [6.14, 4.03, 5.058], [0.258, 2.001, 2.77], [5.218, 5.846, 0.085], [5.917, 5.152, 7.875], [2.282, 0.673, 4.165], [8.976, 0.181, 1.504], [9.795, 0.587, 5.122], [0.575, 5.576, 9.42], [0.879, 2.793, 5.478], [8.561, 2.317, 9.331], [4.119, 8.988, 3.579], [5.989, 9.905, 0.438], [1.039, 8.675, 2.602], [6.387, 6.205, 3.055], [2.121, 4.888, 6.077], [8.274, 2.947, 1.66], [5.445, 0.953, 2.926], [4.922, 6.571, 5.724], [7.625, 1.427, 4.508], [8.081, 9.836, 9.167], [3.671, 0.533, 1.299], [9.333, 5.774, 1.822], [6.516, 9.06, 4.878], [2.172, 6.926, 3.895], [2.504, 7.603, 9.408]], "Ti": [[1.227, 0.28, 6.017], [4.471, 2.288, 1.652], [9.338, 8.793, 8.107], [7.689, 9.192, 0.787], [1.827, 6.589, 8.154], [9.176, 6.238, 0.046], [1.715, 2.319, 3.697], [2.373, 3.279, 7.098], [9.562, 4.056, 2.483]]}}, "structure_relaxed_by_dft": {"cubic_cell_side_angstrom": 10.09, "positions_angstrom": {"Al": [[2.43, 5.427, 2.898], [9.728, 1.789, 0.938], [0.318, 7.702, 4.112], [2.4, 8.972, 3.722], [3.554, 6.587, 0.252], [4.517, 7.966, 6.786], [8.129, 9.848, 4.986], [6.193, 5.395, 6.136], [1.825, 4.156, 10.021], [5.936, 6.929, 1.505], [7.114, 7.577, 4.073], [5.481, 4.772, 3.605], [2.74, 1.027, 9.958], [9.03, 2.291, 5.245], [7.829, 0.98, 7.916], [0.379, 4.601, 5.211], [8.976, 6.354, 6.547], [4.39, 1.262, 7.034], [0.408, 9.285, 1.117], [4.989, 10.034, 4.667], [7.429, 3.189, 0.145], [9.305, 3.493, 8.157], [6.103, 2.29, 4.165], [6.47, 6.608, 8.84], [4.743, 4.192, 8.918], [4.931, 9.461, 1.983], [3.169, 6.159, 5.292], [5.412, 9.782, 8.91]], "O": [[1.064, 0.645, 0.34], [4.971, 1.611, 5.334], [9.969, 6.283, 4.998], [9.495, 4.694, 6.839], [1.143, 4.397, 3.471], [4.384, 7.782, 1.288], [3.067, 5.095, 8.83], [3.091, 2.777, 0.116], [3.142, 2.857, 2.723], [8.755, 8.39, 4.063], [8.246, 9.578, 6.791], [5.69, 3.109, 10.073], [0.26, 7.331, 7.357], [6.635, 8.478, 2.339], [8.982, 3.811, 4.279], [3.822, 5.123, 3.902], [6.071, 0.944, 7.835], [1.337, 8.741, 5.202], [2.577, 5.425, 1.192], [4.243, 9.572, 6.256], [4.124, 3.089, 7.582], [2.906, 7.239, 6.769], [8.25, 4.538, 9.378], [9.652, 8.116, 0.07], [5.711, 3.331, 2.683], [7.267, 7.141, 0.326], [0.469, 3.443, 0.86], [3.798, 0.396, 8.709], [0.557, 9.912, 7.715], [2.559, 1.478, 6.705], [5.455, 8.047, 8.298], [7.453, 6.503, 5.592], [1.05, 3.246, 8.405], [8.14, 6.905, 8.136], [8.563, 2.322, 6.978], [6.139, 4.034, 5.057], [0.257, 1.956, 2.745], [5.206, 5.807, 0.056], [5.933, 5.18, 7.854], [2.285, 0.655, 4.174], [8.966, 0.121, 1.466], [9.766, 0.633, 5.176], [0.637, 5.605, 9.409], [0.887, 2.809, 5.48], [8.599, 2.053, 9.395], [4.113, 8.944, 3.556], [5.985, 9.856, 0.473], [1.042, 8.636, 2.587], [6.353, 6.173, 3.057], [2.101, 4.91, 6.08], [8.23, 2.897, 1.675], [5.432, 0.934, 2.947], [4.908, 6.571, 5.708], [7.605, 1.457, 4.554], [7.929, 9.664, 9.12], [3.67, 0.532, 1.296], [9.21, 5.689, 1.735], [6.481, 9.066, 4.863], [2.184, 6.917, 3.895], [2.467, 7.644, 9.401]], "Ti": [[1.23, 0.273, 6.036], [4.45, 2.274, 1.661], [9.297, 8.744, 8.091], [7.692, 9.082, 0.801], [1.829, 6.622, 8.129], [9.144, 6.149, 10.06], [1.693, 2.292, 3.7], [2.314, 3.278, 7.076], [9.512, 3.994, 2.468]]}}, "run_times": ["melt and quench on the learned potential PET-MAD-S 1.6 (with VASP's single points, to correct its pressure), 6 runs (97 to 102 atoms): 4,474 to 6,767 s each on 4 vCPUs (AMD EPYC).", "r²SCAN+rVV10 relaxation in VASP, 6 runs (97 to 102 atoms): 310 to 1,076 s each on 16 vCPUs (AMD EPYC).", "r²SCAN response to a field in VASP, 4 runs (97 to 102 atoms): 713 to 1,248 s each on 16 vCPUs (AMD EPYC).", "r²SCAN+rVV10 force constants in VASP, 4 runs (97 to 102 atoms): 474 to 1,117 s each on 16 vCPUs (AMD EPYC, Intel Xeon).", "r²SCAN+rVV10 elastic constants in VASP, 6 runs (97 to 102 atoms): 678 to 1,417 s each on 16 vCPUs (AMD EPYC).", "HSE06 levels in VASP, 4 runs (97 to 102 atoms): 96 to 188 s each on 16 vCPUs (AMD EPYC, Intel Xeon).", "r²SCAN optical spectrum in VASP, 4 runs (97 to 102 atoms): 325 to 619 s each on 16 vCPUs (AMD EPYC)."]}